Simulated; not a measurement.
{"formula": "GeS", "space_group": "Pnma", "property": "a structure, formation energy and energy above competing phases from up to four learned potentials", "method": {"name": "a look by learned potentials, starting from the crystal as relaxed in r²SCAN+rVV10", "program": "UPET 0.3.1; MACE 0.3.16; ASE 3.30", "run_in": "the learned potential PET-MAD", "as_run": ["Learned potentials relaxed the crystal again, with its symmetry kept, so the structure and all values here come from their relaxations and not from DFT's. They give no moments and no gap. This is PET-MAD's structure."], "in_general": "Up to four learned potentials, and not DFT, relax the crystal, its elements and its likeliest competing phases: PET-MAD 1.6 and PET-OMATPES, which learned r²SCAN, and PET-OMat and MACE-MPA-0, which learned PBE. The first that suits it gives the values. None has dispersion or tells magnetic orders apart. For nine in ten dense, nonmagnetic crystals, volume was within 1% of r²SCAN's, and energy above competing phases within 25 meV per atom. ASE relaxes each structure, and our own scripts compare their energies. A gas is taken as a solid, with a fixed correction to r²SCAN's gas in the potentials that learned that functional.", "caveats": ["This crystal's bonds form no network in three dimensions. If its parts are held together only weakly, the volume can be far off, since the energy then changes little with the gaps between them and no potential has dispersion."]}, "notes": ["potential | learned from | space group | volume (Å³ per atom) | formation energy (eV per atom) | height above the lowest mixture (meV per atom)", "This crystal's bonds form no network in three dimensions. If its parts are held together only weakly, the volume can be far off, since the energy then changes little with the gaps between them and no potential has dispersion.", "Fixed settings of the potentials' relaxations of a crystal and its competing phases, unless a run says otherwise: BFGS moves the atoms and the cell together, in steps of up to 0.15 Å, until the forces are under 0.003 eV/Å or ten energies in a row lie within 0.04 meV per atom. It stops after 300 steps, or fewer in a cell of over 20 atoms, and has then settled only if its energy moved by under 2 meV per atom in the last fifth of those steps."], "structure": {"cell": {"a": 10.574, "b": 3.604, "c": 4.424}, "sites": [["Ge", "4c", 0.1244, 0.25, 0.1302], ["S", "4c", 0.3476, 0.25, 0.9902]], "relaxed_in": "r²SCAN+rVV10", "starting_structure": "a measured one from the Crystallography Open Database"}, "values": {"volume_in_a_learned_potential_at_its_own_relaxed_structure_in_Å³_per_atom": 21.97, "formation_energy_in_a_learned_potential_at_its_own_relaxed_structures_in_eV_per_atom": -0.241, "energy_above_competing_phases_in_a_learned_potential_at_its_own_relaxed_structures_in_meV_per_atom": 60}, "notes_on_the_results": {"notes": ["Learned potentials relaxed the crystal again, with its symmetry kept, so the structure and all values here come from their relaxations and not from DFT's. They give no moments and no gap. This is PET-MAD's structure.", "Relaxed GeS: space group Pnma, 8 atoms in the primitive cell, 21.97 Å³ per atom, 3.96 g/cm³", "{\"group\": \"Pnma\", \"cell\": {\"a\": 10.833, \"b\": 3.594, \"c\": 4.515}, \"sites\": [[\"Ge\", \"4c\", 0.1277, 0.25, 0.1145], [\"S\", \"4c\", 0.3446, 0.25, 0.9697]]}", "Neighbours: Ge has 3 S (2 at 2.43 and 1 at 2.44 Å) [GeS₃ trigonal pyramid]. S has 3 Ge (2 at 2.43 and 1 at 2.44 Å). The shortest Ge–Ge distance is 3.46 Å.", "The strongest bonds, judged by their lengths, form layers, and the shortest contact between those is Ge–Ge at 3.46 Å.", "PET-MAD | r²SCAN | Pnma | 21.97 | −0.241 | 60", "PET-OMATPES | r²SCAN | Pnma | 21.85 | −0.244 | 55", "PET-OMat | PBE | Pnma | 22.27 | −0.250 | 0", "MACE-MPA-0 | PBE | Pnma | 21.99 | −0.257 | −10", "Each potential's energies are on its own scale. It relaxed the elements too, and the listed phases that were likeliest to compete: 5 compounds of other formulas. In PET-MAD the energy above these competing phases is 60 meV per atom, which is the height above the mixture.", "In each potential, the lowest mixture is 75% GeS₂ (from the Materials Project, space group P2_1/c) and 25% elemental Ge (space group Fd-3m), by atoms.", "Relaxing the crystal took 16 steps in PET-MAD, 16 steps in PET-OMATPES (from PET-MAD's result), 18 steps in PET-OMat and 24 steps in MACE-MPA-0."]}, "run_times": {"this_calculation": ["The learned potentials MACE-MPA-0, PET-MAD, PET-OMat and PET-OMATPES, relaxation in each, 10 runs: from 20 s (8 atoms) to 1.9 min (32 atoms) on 4 vCPUs (AMD EPYC), summing to 7.9 min."]}}